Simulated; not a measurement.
{"series": "Guests making the same hops into vacancies of amorphous TaC, in which only the guest changes", "guest": "Zr", "host": "amorphous TaC", "what": "One Zr atom on a site of Ta, hopping into a vacancy of that site's element beside it. A real glass needn't diffuse by vacancies, which can close up, above all when it's warm.", "method": "Plane-wave PAW DFT in our DFT code, in neutral cells at the host's own lattice, with a Gaussian smearing of 0.1 eV and no vibrational terms. r²SCAN relaxed the atoms to about 0.025 eV/Å, and ran climbing-image elastic bands to 0.06, at the one k-point (¼, ¼, ¼) and without the program's default test that a top has only one unstable direction. Its energies are single points with a search for lower electronic states, on a shifted 2×2×2 mesh, with a smooth cutoff centred on 510 eV, and are extrapolated to no smearing. PBEsol and RPBE have the same structures, scaled to the host's volume in that functional, with no relaxation or search of their own, so a very low barrier can come out negative. They start from r²SCAN's state, or for a foreign guest from V to Ni afresh, with a moment on it.", "search": "The learned potential PET-MAD-S 1.6 tried 24 random vacancies, each with up to three of its nearest like atoms. 20 stayed open at both ends of a hop with a barrier, and each took its easiest such hop. r²SCAN ran 12 of them for the host's own atom, and these are among those that it confirmed. So they aren't a fair sample of all its sites, and probably favour that atom over a guest. A guest starts from that atom's band. The potential also relaxed three bowed paths for it, and r²SCAN ran the lowest that went another way, if that was about as low. Other neighbours' hops, and the vacancy's way back round the guest, weren't tried.", "definitions": "The substitution energy is that of exchanging a host atom for the guest, with both elements as reservoirs. It and the binding count from any lower state to which the host relaxed once its atom was put back (host_settled_by_eV). A vacancy's formation energy is against its own element too. The binding is positive where the guest makes the vacancy cheaper to form. The barrier is the path's top over its start. The activation over the host's own atom is the guest's barrier, less that atom's on the same hop and less the binding. An element's reference is its crystal, relaxed in each functional: hexagonal close-packed Zr; body-centred cubic Ta. A rate is (kT/h) exp(−barrier/kT), with that prefactor assumed, for a guest that is already at the start. It ignores the hop back, and so is no rate of diffusion. Neighbours lie within 0.45 Å of the sum of the two covalent radii. Charges and volumes are Bader's, and are null where the program warned of unstable basins at or beside the guest, and for Be, whose charges proved erratic. Moments are Hirshfeld's, and in a host that is otherwise no magnet a small one on the cell alone may be an artefact. atoms_near lists those within 3.6 Å of the guest, by their x, y and z from it in Å. band is at the one k-point, and gives each image's distance of the guest from its start in Å, and its energy in eV. Of the other bands, an unfinished one was usually stopped as too high, so its top is no saddle, and one to no well ends under 0.05 eV below its top. band's_warnings are the program's own codes. estimated_change_at_a_relaxed_volume_eV comes from the pressures and the bulk modulus, and isn't included in any value.", "lab_check": "This sort of host hasn't been checked. In metallic glasses, changes between guests in the main method's mean activation over the host's own atom missed those in measured activation energies of diffusion by 105% of their size.", "known_errors": "Sites differ, and one guest's barriers in one host scatter by a median 60% of their mean. A missed path leaves a barrier too high. Twice as many bowed paths from another seed moved 48 barriers by a mean of 0.000 eV (0.0% of their mean size). Going from the one k-point to the mesh moved 1309 barriers of voids and vacancies by a mean of 0.05 eV (5% of their mean size), and a 3×3×3 mesh then moved 16 voids' barriers by a mean of 0.02 eV (1% of their mean size). VASP's r²SCAN, on the same structures, differed from 23 barriers by a mean of 0.005 eV (0.5% of their mean size). The test of a top's order left 13 voids' barriers unchanged, 12 of them in metallic glasses. Three more, in trial cells of nitrides, gave no comparison, as the repeat found a lower start. No larger cell was tried.", "the_host": {"cells": "3 periodic cells with no surface, chosen from four or five for a low energy and no strong Bragg peak, though so small a cell can be partly ordered or demixed. Learned potentials quenched them from the melt (NEP89, under 1 GPa, at about 800 K/ps; PET-MAD-S 1.6 at about 400 K/ps). The learned PET-MAD-S 1.6 annealed each briefly and kept whichever of 440 or more local disturbances, swaps of unlike atoms among them, lowered it, and r²SCAN relaxed it to about zero stress. Such a glass can still settle further, and a deposited film can be more porous, less pure or crystalline.", "atoms_in_a_cell": {"C": 56, "Ta": 56}, "in_r²SCAN_without_spin": {"density_g_cm3": 13.17, "one_cell's_rough_bulk_modulus_GPa": 240, "states_at_the_Fermi_level_per_eV_and_atom": 0.29, "mean_Bader_charges_e": {"C": -1.66, "Ta": 1.66}}}, "over_the_hops": {"on_Ta_sites": {"substitution_energy_eV": {"count": 4, "mean": {"r²SCAN": -0.68, "PBEsol": -0.63, "RPBE": -0.61}, "r²SCAN's_range": [-0.91, -0.48], "r²SCAN's_standard_error": 0.09, "methods'_agreement_beyond_0.05_eV": {"on_each_member's_sign": {"agree": 4, "disagree": 0}, "on_each_pair's_order": {"agree": 5, "disagree": 0, "too_close_to_tell": 1}}}, "binding_to_the_vacancy_eV": {"count": 4, "mean": {"r²SCAN": 0.32, "PBEsol": 0.27, "RPBE": 0.26}, "r²SCAN's_range": [0.05, 0.6], "r²SCAN's_standard_error": 0.11, "methods'_agreement_beyond_0.05_eV": {"on_each_member's_sign": {"agree": 4, "disagree": 0}, "on_each_pair's_order": {"agree": 6, "disagree": 0}}}, "barrier_eV": {"count": 4, "mean": {"r²SCAN": 0.99, "PBEsol": 1.04, "RPBE": 0.97}, "r²SCAN's_range": [0.55, 1.52], "r²SCAN's_standard_error": 0.2, "methods'_agreement_beyond_0.05_eV": {"on_each_member's_sign": {"agree": 4, "disagree": 0}, "on_each_pair's_order": {"agree": 6, "disagree": 0}}}, "activation_over_the_host's_own_atom_eV": {"count": 4, "mean": {"r²SCAN": -0.75, "PBEsol": -0.72, "RPBE": -0.68}, "r²SCAN's_range": [-1.2, -0.51], "r²SCAN's_standard_error": 0.16, "methods'_agreement_beyond_0.05_eV": {"on_each_member's_sign": {"agree": 4, "disagree": 0}, "on_each_pair's_order": {"agree": 5, "disagree": 0, "too_close_to_tell": 1}}}}}, "hops": [{"hop": 1, "cell": 1, "between_sites_of": "Ta", "barrier_eV": {"r²SCAN": 0.55, "PBEsol": 0.65, "RPBE": 0.58}, "end_over_start_eV": {"r²SCAN": 0.15, "PBEsol": 0.24, "RPBE": 0.16}, "substitution_energy_eV": {"r²SCAN": -0.68, "PBEsol": -0.63, "RPBE": -0.63}, "binding_to_the_vacancy_eV": {"r²SCAN": 0.36, "PBEsol": 0.33, "RPBE": 0.28}, "activation_over_the_host's_own_atom_eV": {"r²SCAN": -0.76, "PBEsol": -0.73, "RPBE": -0.69}, "barrier_of_the_host's_own_atom_eV": {"r²SCAN": 0.95, "PBEsol": 1.05, "RPBE": 0.99}, "log10_of_the_hop's_rate_per_s": {"100 °C": {"r²SCAN": 5.5, "PBEsol": 4.0, "RPBE": 5.1, "spread": 1.5}, "400 °C": {"r²SCAN": 9.1, "PBEsol": 8.2, "RPBE": 8.8, "spread": 0.9}}, "in_r²SCAN": {"with_no_vacancy": {"distance_from_the_site_Å": 0.1, "neighbours": {"C": {"count": 5, "shortest_Å": 2.26, "mean_Å": 2.42}, "Ta": {"count": 11, "shortest_Å": 2.91, "mean_Å": 3.23}}, "charge_e": 1.63, "volume_Å³": 13.2, "moment_μB": 0.0}, "at_the_start": {"neighbours": {"C": {"count": 4, "shortest_Å": 2.08, "mean_Å": 2.32}, "Ta": {"count": 12, "shortest_Å": 3.17, "mean_Å": 3.41}}, "charge_e": 1.79, "volume_Å³": 14.0, "moment_μB": 0.0}, "at_the_top": {"neighbours": {"C": {"count": 5, "shortest_Å": 2.08, "mean_Å": 2.37}, "Ta": {"count": 9, "shortest_Å": 3.07, "mean_Å": 3.4}}, "charge_e": 1.97, "volume_Å³": 13.6, "moment_μB": 0.0, "atoms_near": "C -0.17 -0.47 2.02; C -0.46 -1.74 -1.17; C -1.33 1.14 -1.51; C 1.85 1.44 -0.64; C -2.32 0.18 -1.69; C -0.82 2.52 1.54; Ta 0.19 2.59 -1.64; Ta -0.55 -0.35 -3.05; Ta 1.35 2.65 1.08; C -0.62 3.25 0.32; Ta -0.10 1.26 3.11; C -3.19 0.02 1.08; Ta 1.07 -2.71 -1.93; Ta 2.47 0.41 -2.44; Ta -2.12 -0.95 2.63"}, "moving_most_across_the_top": "the guest", "at_the_end": {"neighbours": {"C": {"count": 6, "shortest_Å": 2.13, "mean_Å": 2.33}, "Ta": {"count": 9, "shortest_Å": 3.0, "mean_Å": 3.34}}, "charge_e": 2.0, "volume_Å³": 12.4, "moment_μB": 0.0}, "jump_Å": 2.27, "neighbours_left_behind": 9, "other_atoms_that_moved_over_1_Å": [], "band": [[0.0, 0.0], [0.3, 0.22], [0.8, 0.57], [1.3, 0.65], [1.7, 0.61], [2.1, 0.3], [2.3, 0.18]], "moved_with_spin": false, "rise_in_the_cell's_pressure_from_start_to_top_GPa": 0.76, "estimated_change_at_a_relaxed_volume_eV": {"barrier": -0.01}}}, {"hop": 2, "cell": 2, "between_sites_of": "Ta", "barrier_eV": {"r²SCAN": 1.02, "PBEsol": 1.05, "RPBE": 1.0}, "end_over_start_eV": {"r²SCAN": 0.56, "PBEsol": 0.85, "RPBE": 0.61}, "substitution_energy_eV": {"r²SCAN": -0.64, "PBEsol": -0.55, "RPBE": -0.55}, "binding_to_the_vacancy_eV": {"r²SCAN": 0.05, "PBEsol": 0.05, "RPBE": 0.06}, "activation_over_the_host's_own_atom_eV": {"r²SCAN": -0.51, "PBEsol": -0.48, "RPBE": -0.48}, "barrier_of_the_host's_own_atom_eV": {"r²SCAN": 1.48, "PBEsol": 1.48, "RPBE": 1.42}, "vacancy's_formation_energy_with_no_guest_eV": {"r²SCAN": 2.58, "PBEsol": 2.63, "RPBE": 2.32}, "log10_of_the_hop's_rate_per_s": {"100 °C": {"r²SCAN": -0.9, "PBEsol": -1.2, "RPBE": -0.6, "spread": 0.6}, "400 °C": {"r²SCAN": 5.5, "PBEsol": 5.3, "RPBE": 5.7, "spread": 0.4}}, "in_r²SCAN": {"with_no_vacancy": {"distance_from_the_site_Å": 0.3, "neighbours": {"C": {"count": 7, "shortest_Å": 2.24, "mean_Å": 2.49}, "Ta": {"count": 11, "shortest_Å": 2.85, "mean_Å": 3.22}}, "charge_e": 1.75, "volume_Å³": 12.1, "moment_μB": 0.0}, "at_the_start": {"neighbours": {"C": {"count": 5, "shortest_Å": 2.21, "mean_Å": 2.34}, "Ta": {"count": 10, "shortest_Å": 3.01, "mean_Å": 3.24}}, "charge_e": 1.84, "volume_Å³": 12.3, "moment_μB": 0.0}, "at_the_top": {"neighbours": {"C": {"count": 6, "shortest_Å": 2.17, "mean_Å": 2.47}, "Ta": {"count": 10, "shortest_Å": 2.87, "mean_Å": 3.31}}, "charge_e": 1.92, "volume_Å³": 12.7, "moment_μB": 0.0, "atoms_near": "C -0.31 2.01 -0.75; C 1.18 -1.50 1.15; C -2.01 -1.14 0.77; C -0.26 -2.24 -1.18; C 2.40 1.01 0.37; C -0.50 1.54 2.27; Ta -0.58 -2.67 0.86; Ta 1.18 2.60 0.93; Ta -2.31 -1.44 -1.40; Ta -2.05 1.40 -1.93; C 1.56 0.40 -2.88; Ta 3.12 -0.90 0.77; Ta -1.69 2.81 0.74; C -1.31 -0.32 -3.10; C -0.57 0.63 3.33; Ta 1.78 -2.94 -0.76; Ta -3.42 0.35 0.85; Ta 0.33 -1.76 -3.11"}, "moving_most_across_the_top": "the guest", "at_the_end": {"neighbours": {"C": {"count": 5, "shortest_Å": 2.2, "mean_Å": 2.28}, "Ta": {"count": 9, "shortest_Å": 2.88, "mean_Å": 3.26}}, "charge_e": 1.95, "volume_Å³": 12.3, "moment_μB": 0.0}, "jump_Å": 1.96, "neighbours_left_behind": 8, "other_atoms_that_moved_over_1_Å": [], "band": [[0.0, 0.0], [0.0, 0.06], [0.0, 0.11], [0.3, 0.49], [0.9, 0.98], [1.6, 0.75], [1.8, 0.6], [1.8, 0.79], [2.0, 0.64]], "band's_warnings": ["neb_end_point"], "moved_with_spin": false, "rise_in_the_cell's_pressure_from_start_to_top_GPa": 0.39, "estimated_change_at_a_relaxed_volume_eV": {"barrier": 0.02}}}, {"hop": 3, "cell": 2, "between_sites_of": "Ta", "barrier_eV": {"r²SCAN": 0.89, "PBEsol": 0.85, "RPBE": 0.84}, "substitution_energy_eV": {"r²SCAN": -0.48, "PBEsol": -0.45, "RPBE": -0.43}, "binding_to_the_vacancy_eV": {"r²SCAN": 0.6, "PBEsol": 0.48, "RPBE": 0.5}, "activation_over_the_host's_own_atom_eV": {"r²SCAN": -1.2, "PBEsol": -1.1, "RPBE": -1.06}, "barrier_of_the_host's_own_atom_eV": {"r²SCAN": 1.49, "PBEsol": 1.47, "RPBE": 1.4}, "vacancy's_formation_energy_with_no_guest_eV": {"PBEsol": 3.8, "RPBE": 3.34}, "log10_of_the_hop's_rate_per_s": {"100 °C": {"r²SCAN": 0.9, "PBEsol": 1.4, "RPBE": 1.6, "spread": 0.7}, "400 °C": {"r²SCAN": 6.5, "PBEsol": 6.8, "RPBE": 6.9, "spread": 0.4}}, "in_r²SCAN": {"with_no_vacancy": {"distance_from_the_site_Å": 0.1, "neighbours": {"C": {"count": 5, "shortest_Å": 2.25, "mean_Å": 2.3}, "Ta": {"count": 10, "shortest_Å": 2.91, "mean_Å": 3.23}}, "charge_e": 1.83, "volume_Å³": 12.2, "moment_μB": 0.0}, "at_the_start": {"neighbours": {"C": {"count": 6, "shortest_Å": 2.21, "mean_Å": 2.41}, "Ta": {"count": 9, "shortest_Å": 3.03, "mean_Å": 3.29}}, "charge_e": 1.98, "volume_Å³": 12.8, "moment_μB": 0.0}, "at_the_top": {"neighbours": {"C": {"count": 5, "shortest_Å": 2.12, "mean_Å": 2.43}, "Ta": {"count": 8, "shortest_Å": 2.96, "mean_Å": 3.47}}, "charge_e": 2.01, "volume_Å³": 14.0, "moment_μB": 0.0}, "moving_most_across_the_top": "the guest", "jump_Å": 2.4, "neighbours_left_behind": 10, "other_atoms_that_moved_over_1_Å": [], "band": [[0.0, 0.0], [0.1, 0.16], [0.1, 0.63], [0.2, 0.61], [0.5, 0.69], [0.8, 0.81], [1.4, 0.94], [1.9, 0.3], [2.4, -0.2], [2.4, 0.29], [2.4, 0.48]], "band's_warnings": ["neb_end_point"], "moved_with_spin": false, "rise_in_the_cell's_pressure_from_start_to_top_GPa": 0.18, "estimated_change_at_a_relaxed_volume_eV": {"barrier": 0.0}}}, {"hop": 4, "cell": 3, "between_sites_of": "Ta", "barrier_eV": {"r²SCAN": 1.52, "PBEsol": 1.6, "RPBE": 1.44}, "end_over_start_eV": {"r²SCAN": -0.85, "PBEsol": -0.9, "RPBE": -0.8}, "substitution_energy_eV": {"r²SCAN": -0.91, "PBEsol": -0.87, "RPBE": -0.85}, "binding_to_the_vacancy_eV": {"r²SCAN": 0.28, "PBEsol": 0.2, "RPBE": 0.21}, "activation_over_the_host's_own_atom_eV": {"r²SCAN": -0.52, "PBEsol": -0.56, "RPBE": -0.48}, "barrier_of_the_host's_own_atom_eV": {"r²SCAN": 1.77, "PBEsol": 1.96, "RPBE": 1.72}, "vacancy's_formation_energy_with_no_guest_eV": {"r²SCAN": 3.44, "PBEsol": 4.07, "RPBE": 3.24}, "log10_of_the_hop's_rate_per_s": {"100 °C": {"r²SCAN": -7.6, "PBEsol": -8.7, "RPBE": -6.6, "spread": 2.1}, "400 °C": {"r²SCAN": 1.8, "PBEsol": 1.2, "RPBE": 2.3, "spread": 1.1}}, "in_r²SCAN": {"with_no_vacancy": {"distance_from_the_site_Å": 0.1, "neighbours": {"C": {"count": 4, "shortest_Å": 2.3, "mean_Å": 2.35}, "Ta": {"count": 13, "shortest_Å": 3.05, "mean_Å": 3.31}}, "charge_e": 1.61, "volume_Å³": 13.9, "moment_μB": 0.0}, "at_the_start": {"neighbours": {"C": {"count": 5, "shortest_Å": 2.24, "mean_Å": 2.5}, "Ta": {"count": 12, "shortest_Å": 3.17, "mean_Å": 3.34}}, "charge_e": 1.69, "volume_Å³": 14.4, "moment_μB": 0.0}, "at_the_top": {"neighbours": {"C": {"count": 3, "shortest_Å": 2.13, "mean_Å": 2.32}, "Ta": {"count": 9, "shortest_Å": 2.96, "mean_Å": 3.35}}, "charge_e": 1.64, "volume_Å³": 16.0, "moment_μB": 0.0, "atoms_near": "C -1.73 0.79 0.97; C 0.86 -0.45 -2.01; C 0.61 -2.50 0.40; Ta 1.68 -1.36 2.02; Ta -1.18 -0.15 2.76; Ta 2.02 -2.02 -1.06; Ta -0.58 0.82 -2.93; C -2.50 0.53 -2.03; Ta -2.39 2.25 -0.52; C 1.58 2.53 -1.86; Ta 2.56 0.75 -2.32; C 2.38 2.33 1.22"}, "moving_most_across_the_top": "the guest", "at_the_end": {"neighbours": {"C": {"count": 6, "shortest_Å": 2.23, "mean_Å": 2.44}, "Ta": {"count": 12, "shortest_Å": 3.09, "mean_Å": 3.37}}, "charge_e": 1.94, "volume_Å³": 12.8, "moment_μB": 0.0}, "jump_Å": 2.75, "neighbours_left_behind": 10, "other_atoms_that_moved_over_1_Å": [], "band": [[0.0, 0.0], [0.3, 0.4], [0.8, 1.17], [1.3, 1.63], [1.9, 0.93], [2.3, -0.18], [2.7, -0.82], [2.8, -0.92]], "moved_with_spin": false, "rise_in_the_cell's_pressure_from_start_to_top_GPa": 0.63, "estimated_change_at_a_relaxed_volume_eV": {"barrier": -0.04}}}], "run_times": ["r²SCAN relaxations and elastic bands in our DFT code, for a hop into a vacancy, 4 runs (111 atoms): 25 to 54 s each on one H200.", "searches for lower electronic states, and single points in r²SCAN, PBEsol and RPBE, in our DFT code, 6 runs (111 to 112 atoms): 33 to 118 s each on one H200.", "a search for paths on the learned potential PET-MAD-S 1.6, 4 runs (111 atoms): 469 to 1,049 s each on 4 vCPUs (AMD EPYC).", "r²SCAN relaxations and elastic bands in our DFT code, for a hop into a vacancy, 4 runs (111 atoms): 28 to 49 s each on one H100.", "searches for lower electronic states, and single points in r²SCAN, PBEsol and RPBE, in our DFT code, 9 runs (111 to 112 atoms): 33 to 111 s each on one H100.", "r²SCAN relaxations in our DFT code, of a guest on the host's site, 4 runs (112 atoms): 232 to 574 s each on 8 vCPUs (AMD EPYC, Intel Xeon).", "r²SCAN relaxation of an element's crystal in our DFT code, 2 runs (1 to 2 atoms): 11 to 12 s each on 8 vCPUs (AMD EPYC).", "PBEsol relaxation of an element's crystal in our DFT code, 2 runs (1 to 2 atoms): 8 s each on 8 vCPUs (AMD EPYC).", "RPBE relaxation of an element's crystal in our DFT code, 2 runs (1 to 2 atoms): 9 s each on 8 vCPUs (AMD EPYC)."]}